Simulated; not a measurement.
{"formula": "TaV2Co5", "space_group": "I4/mmm", "property": "electric field gradients and quadrupole couplings", "method": {"name": "r²SCAN", "program": "dft", "known_error": "In our tests on 74 crystals, none a known magnet or with a U, 83 quadrupole couplings lay typically 10% from the measured ones, but small ones can be far off, and in four salts with nearly degenerate d orbitals Fe's Mössbauer splittings were mostly 1.6 to 3 times too large."}, "notes": ["The gradients are for atoms at rest. Vzz is the tensor's principal value of largest size. A coupling is the size of eQVzz/h, for the isotope's tabulated quadrupole moment Q (Stone, IAEA, INDC(NDS)-0833, 2021). A site's number counts its element's sites in the structure's order.", "Spin–orbit coupling is left out, which can move the gradients at and beside Ta. In our tests it moved some heavy elements' by next to nothing, and Bi's in Bi₂Se₃ by over half.", "The gradients are those of the magnetic state, whose order, uneven filling of the orbitals or slight distortion can give a site a gradient or an asymmetry that the structure's symmetry forbids. Where it makes a site's atoms differ, the largest is given. An NQR line leaves out the hyperfine field of that order, which would split it.", "The remaining notes are on the crystal's structure and ground state.", "r²SCAN puts the magnetic metals Cr, Fe and Co too low in energy beside many of their compounds, so one that has been made can seem unstable, most of all where that element is among its competing phases.", "r²SCAN can give a metal moments that are too large, or that the real one lacks, and can choose the wrong order."], "caution": "Some of these results are doubtful; see the notes after them.", "structure": {"cell": {"a": 4.088, "c": 11.79}, "sites": [["Ta", "2a", 0, 0, 0], ["V", "4e", 0, 0, 0.2577], ["Co", "2b", 0, 0, 0.5], ["Co", "8g", 0, 0.5, 0.129]], "relaxed_in": "r²SCAN", "starting_structure": "a calculated one from the Alexandria database"}, "values": {"sites": {"Ta": {"Vzz_1e21_V_per_m2": -10.2, "asymmetry": 0.0, "isotope": "181Ta", "quadrupole_coupling_size_MHz": 781, "highest_NQR_line_MHz": 167}, "V": {"Vzz_1e21_V_per_m2": 1.08, "asymmetry": 0.0, "Vzz_axis": "along c", "isotope": "51V", "quadrupole_coupling_size_MHz": 1.36, "highest_NQR_line_MHz": 0.291}, "Co1": {"Vzz_1e21_V_per_m2": 0.75, "asymmetry": 0.0, "isotope": "59Co", "quadrupole_coupling_size_MHz": 7.65, "highest_NQR_line_MHz": 1.64}, "Co2": {"Vzz_1e21_V_per_m2": 1.02, "asymmetry": 0.14, "isotope": "59Co", "quadrupole_coupling_size_MHz": 10.3, "highest_NQR_line_MHz": 2.21}}}, "ground_state": {"method": "r²SCAN", "program": "dft", "energy_above_hull_meV_per_atom": 54, "magnetic_order": "ferromagnetic"}, "notes_on_the_results": {"notes": ["By Löwdin's projections, V's d orbitals hold 4.00 electrons, and dxy + dx²−y² − (dxz + dyz)/2 − dz² is +0.04, with z along the axis of Vzz. These counts move charge from anions to cations, so they compare only between sites with like neighbours, and to about 0.03 electron. A positive imbalance makes Vzz more positive, but uneven p orbitals, which aren't counted, often outweigh it.", "At Ta, Co1 and Co2, a coarser mesh of k-points may change the gradient by up to a quarter, or by 0.04 × 10²¹ V/m² where it is small.", "The remaining notes are on the crystal's structure and ground state.", "The crystal's relaxation moved far from the starting structure."]}, "run_times": {"this_property": ["r²SCAN single point with electric field gradients, 2 runs (8 atoms, spin-polarised): 35 s (1,944 k-points) and 65 s (4,000 k-points) on 16 vCPUs (AMD EPYC).", "r²SCAN single point (8 atoms, 864 k-points, spin-polarised): 71 s on 4 vCPUs (AMD EPYC).", "Together these used 31 vCPU-minutes."]}}